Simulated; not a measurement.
{"material": "amorphous Hf₅₄Al₄₆ oxide", "family": "amorphous high-κ oxides", "design": {"base": "Hf", "second": "Al", "second_percent": 46, "third": null, "third_percent": 0, "fourth": null, "fourth_percent": 0, "nitrogen": 0}, "nominal_atomic_percent": {"Al": 16.61, "Hf": 19.49, "O": 63.9}, "method": "One cell of this glass, which learned potentials quenched from the melt and DFT then relaxed. One cell's values scatter about the glass's. Springs kept the hot anions from pairing. So fast a quench leaves more disorder than a real glass has, and the composition may really crystallise or unmix. VASP then calculated the cells in r²SCAN+rVV10 at one k-point, without spin. A cell counts as relaxed if no force is over 0.15 eV/Å. A learned potential proposes how the ions follow a strain or a field, and directions in which it slides are pinned. That can leave one cell's modulus a fifth too high. The moduli are Voigt's averages, an upper bound. Neighbours are counted within 1.32 times the cation's usual distance to its three nearest anions, and their means are over the cations. The mean bond length averages each kind of bond's median. The formation energy is from the elements' crystals and molecules, whose runs had their own cutoff and k-meshes, with no correction. The electrons' responses are plain r²SCAN's. The spectrum is of independent electrons on a finer mesh, with the empty bands raised by HSE06's shift. Tauc's line is fitted where α is 30,000 to 200,000 per cm, and no gap is given where it ends well below the cells' lowest transitions. The index is at 633 nm, from ε∞ in a finite field, with that spectrum's dispersion.", "check_against_measurements": {"summary": "Against measurements on dense films and bulk glasses of oxides and oxynitrides, this method's mean error, and its root-mean-square error in a change, were: density 1% low and 5% (45 cases); Young's modulus 18% low and 21% (29 cases); index 1% high and 3% (34 cases); dielectric constant κ 3% low and 37% (76 cases); Tauc gap 13% low and 23% (31 cases, and 1 with no value). Over amorphous materials of all sorts, they were 1% high and 2% for 50 bond lengths, and 1% high and 13% for 53 coordination numbers. No formation energy or thermal conductivity was compared.", "properties": {"density": {"bar": "met", "least_change_taken_as_resolved": "12%"}, "Young's modulus": {"bar": "missed, with an error in a change of 21% (23% among films), against a bar of 11% and 64% for predicting no change", "least_change_taken_as_resolved": "26%"}, "refractive index": {"bar": "missed, with an error in a change of 4.1% among films, against a bar of 3.5% and 19% for predicting no change", "least_change_taken_as_resolved": "7%"}, "dielectric constant κ": {"bar": "missed, with an error in a change of 37% (45% among films), against a bar of 15% and 90% for predicting no change", "least_change_taken_as_resolved": "57%"}, "Tauc gap": {"bar": "missed, with an error in a change of 23%, against a bar of 9% and 39% for predicting no change", "least_change_taken_as_resolved": "26%"}, "mean bond length": {"bar": "missed, with an error in a change of 2.7% among films, against a bar of 2% and 22% for predicting no change", "least_change_taken_as_resolved": "4%"}, "mean coordination number": {"bar": "missed, with an error in a change of 13% (15% among films), against a bar of 10% and 69% for predicting no change", "least_change_taken_as_resolved": "17%"}}}, "atoms_in_the_cell": {"Al": 16, "Hf": 19, "O": 62}, "density_g_per_cm3": 6.912, "youngs_modulus_gpa": 135.627, "mean_coordination": 5.371, "mean_bond_length_angstrom": 1.982, "formation_energy_ev_per_atom": -3.503, "static_dielectric_constant": 13.637, "refractive_index": 1.916, "tauc_gap_ev": 5.718, "bulk_modulus_gpa": 121.117, "shear_modulus_gpa": 51.633, "electronic_dielectric_constant": 3.583, "hse06_gap_between_levels_at_gamma_ev": 5.364, "failures": [], "structure_from_the_learned_potential": {"cubic_cell_side_angstrom": 10.534, "positions_angstrom": {"Al": [[8.357, 1.068, 5.488], [10.511, 6.206, 8.043], [1.119, 2.698, 1.654], [4.432, 1.46, 9.863], [6.038, 3.037, 4.29], [5.591, 8.469, 1.057], [2.58, 7.577, 1.727], [9.371, 1.059, 2.402], [3.308, 9.036, 9.673], [0.48, 4.36, 5.635], [1.499, 10.135, 1.707], [4.598, 7.598, 3.833], [6.606, 6.531, 5.726], [8.518, 8.794, 5.156], [2.674, 6.548, 7.776], [3.802, 1.564, 2.538]], "Hf": [[2.913, 10.372, 7.065], [8.375, 3.569, 6.936], [0.941, 1.277, 9.221], [9.415, 4.224, 3.297], [0.785, 5.421, 0.252], [5.745, 5.056, 8.206], [6.019, 8.341, 7.988], [9.571, 9.613, 7.929], [9.568, 8.108, 2.51], [6.094, 1.145, 7.178], [7.695, 0.007, 10.401], [6.369, 10.344, 3.603], [3.451, 3.107, 7.127], [8.761, 3.47, 10.292], [3.795, 4.088, 0.59], [8.334, 6.86, 10.316], [1.408, 7.722, 4.869], [6.656, 5.523, 2.339], [3.117, 4.574, 3.95]], "O": [[9.609, 0.265, 9.539], [10.275, 10.069, 2.216], [10.044, 4.859, 7.015], [4.616, 3.873, 4.96], [6.931, 6.71, 8.918], [1.949, 1.723, 7.463], [7.161, 5.048, 6.404], [3.591, 2.859, 9.222], [4.418, 2.112, 0.963], [0.998, 10.056, 8.079], [8.613, 6.084, 3.042], [7.543, 3.853, 8.781], [5.301, 1.61, 3.493], [10.16, 4.043, 1.34], [6.264, 10.059, 1.473], [1.311, 8.162, 2.803], [8.448, 1.659, 0.911], [5.021, 9.161, 4.314], [9.595, 3.291, 5.188], [2.189, 9.337, 5.548], [7.53, 7.912, 6.279], [9.643, 7.691, 8.443], [2.498, 5.9, 1.291], [9.97, 7.906, 4.586], [4.958, 9.919, 7.43], [5.3, 6.804, 6.898], [2.145, 3.866, 5.665], [7.548, 9.57, 8.553], [6.898, 10.513, 5.614], [1.3, 6.648, 6.607], [10.196, 6.915, 1.015], [3.675, 5.116, 7.651], [4.286, 7.849, 2.091], [10.256, 2.821, 9.144], [7.89, 8.883, 3.501], [2.633, 2.995, 2.705], [9.406, 10.115, 5.937], [5.015, 8.601, 9.944], [4.172, 1.351, 6.314], [5.979, 6.528, 4.09], [3.145, 6.651, 4.255], [0.626, 5.132, 4.025], [3.109, 8.211, 8.147], [2.876, 0.144, 2.588], [4.721, 4.691, 2.388], [3.229, 0.23, 9.353], [6.091, 1.048, 9.37], [6.712, 7.167, 1.189], [7.744, 4.973, 0.705], [8.496, 8.79, 0.568], [5.49, 3.124, 7.539], [1.82, 3.667, 0.311], [8.228, 0.979, 3.696], [7.054, 2.469, 5.593], [9.629, 5.39, 9.539], [5.022, 5.105, 10.057], [1.499, 6.089, 9.037], [10.475, 2.295, 2.913], [1.216, 1.141, 0.728], [2.225, 8.841, 0.517], [7.329, 3.821, 3.316], [8.348, 1.521, 7.286]]}}, "structure_relaxed_by_dft": {"cubic_cell_side_angstrom": 10.497, "positions_angstrom": {"Al": [[8.444, 1.194, 5.43], [10.484, 6.163, 7.977], [1.101, 2.697, 1.629], [4.432, 1.463, 9.832], [5.985, 3.045, 4.307], [5.585, 8.441, 1.068], [2.575, 7.532, 1.756], [9.349, 1.025, 2.364], [3.308, 9.011, 9.653], [0.45, 4.126, 5.606], [1.474, 10.093, 1.674], [4.575, 7.593, 3.864], [6.618, 6.517, 5.698], [8.397, 8.93, 5.162], [2.67, 6.546, 7.747], [3.761, 1.562, 2.541]], "Hf": [[2.93, 10.353, 7.039], [8.326, 3.552, 6.989], [0.928, 1.301, 9.168], [9.346, 4.15, 3.272], [0.774, 5.417, 0.244], [5.719, 5.046, 8.191], [6.018, 8.305, 7.943], [9.568, 9.575, 7.878], [9.502, 8.032, 2.561], [6.139, 1.105, 7.144], [7.67, 0.01, 10.326], [6.348, 10.351, 3.567], [3.487, 3.102, 7.071], [8.72, 3.448, 10.272], [3.766, 4.07, 0.571], [8.32, 6.836, 10.267], [1.362, 7.735, 4.88], [6.608, 5.504, 2.329], [3.084, 4.578, 3.929]], "O": [[9.59, 0.269, 9.481], [10.236, 9.999, 2.194], [10.017, 4.803, 6.932], [4.58, 3.892, 4.978], [6.899, 6.681, 8.883], [1.96, 1.747, 7.431], [7.161, 5.039, 6.385], [3.635, 2.88, 9.186], [4.388, 2.099, 0.972], [1.025, 10.033, 8.055], [8.588, 6.036, 3.068], [7.479, 3.869, 8.799], [5.252, 1.632, 3.497], [10.125, 4.014, 1.333], [6.237, 10.045, 1.469], [1.271, 8.059, 2.814], [8.431, 1.645, 0.898], [5.015, 9.163, 4.316], [9.538, 3.027, 5.227], [2.191, 9.331, 5.522], [7.513, 7.908, 6.275], [9.609, 7.648, 8.413], [2.477, 5.844, 1.33], [9.885, 7.95, 4.622], [4.961, 9.879, 7.382], [5.282, 6.786, 6.841], [2.147, 3.821, 5.639], [7.527, 9.575, 8.463], [7.018, 10.434, 5.56], [1.28, 6.673, 6.611], [10.118, 6.871, 1.02], [3.665, 5.109, 7.624], [4.28, 7.814, 2.108], [10.156, 2.817, 9.033], [7.837, 8.867, 3.468], [2.6, 2.997, 2.675], [9.458, 10.171, 5.916], [5.017, 8.586, 9.917], [4.194, 1.345, 6.28], [5.962, 6.52, 4.075], [3.11, 6.643, 4.261], [0.566, 4.98, 4.037], [3.118, 8.203, 8.12], [2.839, 0.135, 2.576], [4.694, 4.653, 2.399], [3.229, 0.241, 9.324], [6.081, 1.059, 9.338], [6.724, 7.153, 1.198], [7.736, 4.947, 0.731], [8.448, 8.771, 0.498], [5.523, 3.112, 7.508], [1.786, 3.635, 0.251], [8.193, 1.005, 3.641], [7.013, 2.447, 5.579], [9.605, 5.345, 9.479], [5.003, 5.14, 10.058], [1.505, 6.076, 9.007], [10.441, 2.263, 2.894], [1.186, 1.137, 0.709], [2.216, 8.789, 0.53], [7.275, 3.805, 3.326], [8.283, 1.512, 7.298]]}}, "run_times": ["melt and quench on the learned potential PET-MAD-S 1.6 (with VASP's single points, to correct its pressure), 5 runs (97 atoms): 5,358 to 7,138 s each on 4 vCPUs (AMD EPYC, Intel Xeon).", "r²SCAN+rVV10 relaxation in VASP, 6 runs (97 atoms): 229 to 398 s each on 16 vCPUs (AMD EPYC, Intel Xeon).", "r²SCAN response to a field in VASP, 4 runs (97 atoms): 876 to 1,754 s each on 16 vCPUs (AMD EPYC, Intel Xeon).", "r²SCAN+rVV10 force constants in VASP, 4 runs (97 atoms): 421 to 874 s each on 16 vCPUs (AMD EPYC, Intel Xeon).", "r²SCAN+rVV10 elastic constants in VASP, 6 runs (97 atoms): 672 to 1,707 s each on 16 vCPUs (AMD EPYC, Intel Xeon).", "HSE06 levels in VASP, 4 runs (97 atoms): 92 to 230 s each on 16 vCPUs (AMD EPYC, Intel Xeon).", "r²SCAN optical spectrum in VASP, 4 runs (97 atoms): 379 to 540 s each on 16 vCPUs (AMD EPYC, Intel Xeon).", "melt and quench on the learned potential PET-MAD-S 1.6 (97 atoms): 4,944 s on 4 vCPUs (AMD EPYC)."]}